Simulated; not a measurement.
{"formula": "CoNi5", "space_group": "Amm2", "property": "relaxed structure and formation energy", "method": {"name": "r²SCAN", "program": "dft", "known_error": "On magnetic metals in our tests, it missed measured formation enthalpies by 0.08 eV per atom and volumes by 2% on average. Its competing phases and elements may have used any of our builds. Put on one zero, their energies agreed within 0.13 meV per atom in nine of ten, but about one magnetic run in fifty ended in another state."}, "notes": ["A learned potential took the relaxation's first steps, and DFT finished it. No distortion of lower symmetry was looked for, except any that an order of spins or orbitals brings, so the crystal may be unstable against one.", "The hull is built from a list of measured and predicted phases of these elements, in the same method. Most of those were relaxed by a learned potential and then loosely by DFT, which in a few left the potential's cell as it was.", "In our tests the cohesive energies of 22 transition metals missed by 0.4 eV per atom on average, and a compound carries its elements' errors in proportion.", "The states at the Fermi level are averaged over about 0.1 eV.", "A label such as Ni1 counts that element's sites, in the structure's order.", "The formation energy is relative to ferromagnetic fcc Co (lower in r²SCAN than its usual form) and ferromagnetic fcc Ni.", "r²SCAN puts the magnetic metals Cr, Fe and Co too low in energy beside many of their compounds, so one that has been made can seem unstable, most of all where that element is among its competing phases. In our tests, the formation energies of CoSb, Co₂P, Zr₂Co, HfCo₂, FeGe, FeSi and Cr₃Si lay about 0.1 to 0.2 eV per atom above measured ones, but those of Pt's alloys with Cr or Fe (CrPt₃, FePt, FePt₃ and Fe₃Pt) lay about as far below.", "r²SCAN can give a metal moments that are too large, or that the real one lacks, and can choose the wrong order."], "structure": {"cell": {"a": 4.031, "b": 2.447, "c": 12.821}, "sites": [["Co", "2a", 0, 0, 0], ["Ni", "2a", 0, 0, 0.3334], ["Ni", "2a", 0, 0, 0.6655], ["Ni", "2b", 0.5, 0, 0.1089], ["Ni", "2b", 0.5, 0, 0.4416], ["Ni", "2b", 0.5, 0, 0.7749]], "relaxed_in": "r²SCAN", "before_relaxation": {"source": "a calculated one from the Alexandria database", "space_group": "Amm2", "cell": {"a": 4.058, "b": 2.494, "c": 12.951}, "sites": [["Co", "2a", 0, 0, 0], ["Ni", "2a", 0, 0, 0.3339], ["Ni", "2a", 0, 0, 0.6654], ["Ni", "2b", 0.5, 0, 0.1097], ["Ni", "2b", 0.5, 0, 0.443], ["Ni", "2b", 0.5, 0, 0.7762]]}}, "values": {"formation_energy_eV_per_atom": 0.026, "energy_above_hull_meV_per_atom": 36, "cohesive_energy_eV_per_atom": 4.64, "band_gap_eV": 0.0, "states_at_fermi_level_per_eV_per_atom": 1.29, "unenhanced_sommerfeld_coefficient_mJ_per_K2_per_mol_of_atoms": 3.03, "density_g_per_cm3": 9.25, "volume_Å3_per_atom": 10.54, "magnetic_order": "ferromagnetic", "kind_of_order_is_decided_in_this_method": true, "net_moment_μB_per_formula_unit": 5.44, "dimensions_of_bonding": 3, "is_polar": true, "nearest_neighbours_Å": {"Co–Co": 2.45, "Ni–Ni": 2.45}, "neighbours": {"Co": "2 Co at 2.45 Å and 10 Ni (4 at 2.45, 2 at 2.46 and 4 at 2.47 Å) [anticuboctahedron]", "Ni1": "10 Ni (4 at 2.45, 4 at 2.47 and 2 at 2.48 Å) and 2 Co at 2.46 Å [anticuboctahedron]", "Ni2": "10 Ni at 2.45 to 2.48 Å and 2 Co at 2.45 Å [anticuboctahedron]", "Ni3": "10 Ni (2 at 2.45, 2 at 2.46 and 6 at 2.47 Å) and 2 Co at 2.45 Å [anticuboctahedron]", "Ni4": "8 Ni (4 at 2.45, 2 at 2.46 and 2 at 2.47 Å) and 4 Co at 2.47 Å [anticuboctahedron]", "Ni5": "12 Ni (2 at 2.45, 6 at 2.46 and 4 at 2.47 Å) [anticuboctahedron]"}, "lowest_mixture_of_other_formulas": [{"formula": "CoNi8", "space_group": "I4/mmm", "share_of_atoms": 0.857, "formation_energy_eV_per_atom": -0.007, "structure_is_from": "Alexandria"}, {"formula": "CoNi", "space_group": "Pmma", "share_of_atoms": 0.143, "formation_energy_eV_per_atom": -0.024, "structure_is_from": "our own calculations"}], "energy_above_that_mixture_meV_per_atom": 36}, "notes_on_the_results": {"notes": ["Another structure of this formula, one from Alexandria in space group P4/mmm, lies 30 meV per atom below the crystal. That structure has a formation energy of −0.003 eV per atom and 10.5 Å³ per atom, and is listed with 6 atoms in its primitive cell. On its own mesh of k-points, that structure's gap is zero in r²SCAN."]}, "run_times": {"relaxation_and_ground_state": ["The learned potential PET-OMat, first guess at the structure, which DFT may not use (6 atoms): 13 s on 4 vCPUs (AMD EPYC).", "r²SCAN single point, 29 runs (6 atoms): from 14 s (162 k-points, spin-polarised) to 86 s (1,440 k-points, spin-polarised) on 4 vCPUs (AMD EPYC), summing to 19 min.", "r²SCAN single point, 24 runs (12 atoms, spin-polarised): from 13 s (432 k-points, light settings) to 35 s (400 k-points, light settings) on 16 vCPUs (AMD EPYC), summing to 9.0 min.", "r²SCAN relaxation, 5 runs (spin-polarised): from 9 s (6 atoms, 540 k-points, 7 steps) to 38 s (12 atoms, 375 k-points, 6 steps) on 16 vCPUs (AMD EPYC), summing to 2.4 min.", "r²SCAN single point with band energies (6 atoms, 1,440 k-points, bands at 561 k-points, spin-polarised): 41 s on 16 vCPUs (AMD EPYC).", "Together these used 4.5 vCPU-hours."]}}